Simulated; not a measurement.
{"formula": "TbNiBC", "space_group": "P4/nmm", "property": "orbital make-up of the electronic states", "method": {"name": "r²SCAN, with Löwdin's projections of the states", "program": "our DFT code", "known_error": "In our tests on 61 crystals, our DFT code and VASP agreed within 0.05 eV on a centre and 1 point on a share nine times in ten, but another choice of orbitals often changes a share by 10 to 60% of itself, and typically moves a centre by 0.1 eV, or by 0.3 for an early metal's d and 0.7 for a metal's p."}, "notes": ["Our DFT code projects the states on free atoms' orbitals, made orthogonal by Löwdin's method, and our own script averages over energy, so counts and shares are approximate.", "A shell's centre is the mean energy of the middle 80% of its filled states, over all its element's atoms, and its marks are the means around their 10% and 90% points. Its count includes its share of the bonds, so a formally empty shell has one too.", "Energies are from the Fermi level, and states are counted down to −12 eV, or −17 for Tb 5d, B 2p and C 2p. A shell may have gaps between its marks, so its centre is a mean and needn't be a level. Weight in a distant band can pull a mark far out, and the centre too.", "Densities of states are of both spins, and are converged to about 5%, except beside narrow peaks and in dips. Those at the Fermi level are averaged over about 0.1 eV, so beside a steep edge they take in its tail.", "The rest of the states lies in shells that aren't named, such as most elements' outer s, or in no orbital, as between the atoms. Most metals' empty p shells aren't projected on, so their neighbours' counts and shares take in part of that weight.", "The d shell of Tb is wide enough to take in part of the neighbours' states, so its weight in the filled states and at the Fermi level can be too high.", "The remaining notes are on the crystal's structure and ground state.", "Tb is calculated as trivalent, with its 4f electrons held in the core, so their moment and levels are left out. Its PAW file is pslibrary's, regenerated with an added f projector that was set by agreement with VASP."], "structure": {"origin_choice": 2, "cell": {"a": 3.593, "c": 7.51}, "sites": [["Tb", "2c", 0.25, 0.25, 0.3327], ["Ni", "2a", 0.75, 0.25, 0], ["B", "2c", 0.25, 0.25, 0.8571], ["C", "2c", 0.25, 0.25, 0.6584]], "relaxed_in": "r²SCAN", "starting_structure": "a calculated one from the Open Quantum Materials Database"}, "values": {"filled_shells": {"Tb 5d": {"electrons_per_atom": 1.9, "centre_eV": null, "lower_mark_eV": null, "upper_mark_eV": -1.0}, "Ni 3d": {"electrons_per_atom": 8.8, "centre_eV": -2.32, "lower_mark_eV": -4.3, "upper_mark_eV": -1.2}, "B 2p": {"electrons_per_atom": 2.6, "centre_eV": null, "lower_mark_eV": null, "upper_mark_eV": -2.2}, "C 2p": {"electrons_per_atom": 3.3, "centre_eV": -2.83, "lower_mark_eV": -5.9, "upper_mark_eV": -1.0}}, "states_at_the_fermi_level_per_eV_per_atom": 0.17, "mean_states_per_eV_per_atom_in_ranges_from_the_fermi_level": {"−1.5 to 0 eV": 0.56, "−0.3 to 0 eV": 0.13, "0 to 0.3 eV": 0.23, "0 to 1.5 eV": 0.28}, "shares_at_the_fermi_level_percent": {"Ni 3d": 36, "Tb 5d": 28, "B 2p": 15, "C 2p": 11, "the rest": 10}, "states_at_the_fermi_level_per_eV_per_atom_of_its_element": {"Tb 5d": 0.19, "Ni 3d": 0.25, "B 2p": 0.1, "C 2p": 0.078}}, "ground_state": {"method": "r²SCAN", "program": "our DFT code", "energy_above_hull_meV_per_atom": 0, "magnetic_order_without_4f_moments": "none"}, "notes_on_the_results": {"notes": ["Part of Tb 5d lies far down, among the s bands, which pull its lower mark down to −9.9 eV, and can pull its centre too, which comes out at −3.38 eV, so neither is given as a value.", "Part of B 2p lies far down, among the s bands, which pull its lower mark down to −9.0 eV, and can pull its centre too, which comes out at −4.63 eV, so neither is given as a value.", "Within 1.5 eV of the Fermi level the density of states, per eV and atom and averaged over about 0.1 eV, is highest (1.86) at the lower end of that range. Within 1.5 eV of the Fermi level it is lowest (0.13) at −0.25 eV."]}, "run_times": {"this_property": ["Our DFT code, r²SCAN single point with density of states (8 atoms, 500 k-points, 2,916-point k-mesh for the density of states): 41 s on 4 vCPUs (AMD EPYC)."]}}